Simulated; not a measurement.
{"formula": "VN2F4", "space_group": "P2/m", "property": "refractive index and optical absorption", "method": {"name": "r²SCAN+U+rVV10 by independent particles, moved to HSE06's gap, without excitons, local fields, phonons or spin–orbit coupling", "program": "dft", "known_error": "We have no test on magnets, and in our tests on 54 other crystals with direct gaps over 1.2 eV, it missed the refractive index measured below the gap by 3% on average."}, "notes": ["In a magnet one shift for all transitions is crude, and those within an ion's own shell, which colour many such crystals, are missing. Local fields would lower the index and the absorption most for light polarised perpendicular to its chains.", "The onsets share the error of HSE06's gap. In our tests on 44 magnetic insulators of 3d metals, HSE06 missed the measured gap, mostly an edge of absorption, by 0.7 eV on average, and was usually too wide.", "Coordinates of k are in the reciprocal axes of the conventional cell.", "The remaining notes are on the crystal's structure and ground state.", "In our tests on five chlorides and bromides, the gap in r²SCAN with a U was up to 1.5 eV too narrow. We have tested no fluoride, whose gap may be several eV too narrow.", "r²SCAN+U+rVV10 can choose the wrong magnetic order, or give one to a crystal that really has none.", "A U can give moments to a compound with one d electron that really has none, as it does the metal SrVO₃, and VO₂, whose ions really pair."], "caution": "The crystal's structure or ground state is in some doubt; see the notes after the results.", "values": {"refractive_index_at_long_wavelengths": 1.54, "electronic_permittivity": 2.38, "refractive_index_at_589_nm": 1.56, "refractive_index_at_589_nm_by_polarisation": {"at 24° from c": 1.43, "along b": 1.5, "at 31° from a": 1.73}, "birefringence_at_long_wavelengths": 0.279, "birefringence_at_589_nm": 0.298, "abbe_number": 41, "onset_of_direct_absorption_at_1_per_μm_eV": 5.79, "onset_above_band_gap_eV": 1.74, "onset_of_direct_absorption_at_10_per_μm_eV": 6.29, "direct_absorption_at_589_nm_per_μm": 0, "efficiency_of_an_ideal_solar_cell_0.5_μm_thick_by_direct_absorption_percent": 0.0}, "structure": {"cell": {"a": 4.605, "b": 3.039, "c": 7.483, "beta": 96.82}, "sites": [["V", "1a", 0, 0, 0], ["N", "2n", 0.3805, 0.5, 0.492], ["F", "2m", 0.3252, 0, 0.1423], ["F", "2n", 0.135, 0.5, 0.8704]], "relaxed_in": "r²SCAN+U+rVV10 (U = 1 eV on V)", "starting_structure": "a calculated one from the Alexandria database"}, "ground_state": {"method": "r²SCAN+U+rVV10", "program": "dft", "energy_above_hull_meV_per_atom": 39, "magnetic_order": "ferromagnetic", "kind_of_order_is_decided_in_this_method": false}, "notes_on_the_results": {"notes": ["Every transition is moved up by 1.91 eV, which makes the least direct gap 4.15 eV, as in HSE06. The band gap in HSE06 is 4.05 eV, and without phonons nothing is absorbed between the two.", "The transition across r²SCAN+U+rVV10's least direct gap, at a point near k = (0.5, 0.17, 0), is forbidden or nearly so: its Kane energy 2|p|²/m is under 0.01 eV. No transition at that point up to 3.0 eV higher has a mean Kane energy of 1 eV.", "Direct absorption that is under 1 per μm, but can still matter in a thick piece, begins at the least direct gap of 4.15 eV.", "Some polarisation reaches 1 per μm at 5.52 eV, and at 6.20 eV all of them do, a spread of 0.68 eV. The first polarisation lies at 44° from c and the last at 33° from a, 86° apart.", "Up to 11 eV, the mean ε₂, smoothed, has 5 peaks, of which the lowest in energy and the most prominent are 2.4 at 6.6 eV, 2.9 at 7.4 eV, 2.2 at 10.0 eV and 3.2 at 10.8 eV.", "The remaining notes are on the crystal's structure and ground state.", "The crystal's relaxation began in space group P-1 with 7 atoms in the primitive cell, and ended within 0.03 Å of the higher symmetry of space group P2/m.", "The magnetic order is undecided, since the lowest states are too close to rank with confidence."]}, "run_times": {"this_property": ["HSE06 single point with band energies (7 atoms, 80 k-points, bands at 8 k-points, spin-polarised): 23 s on 16 vCPUs (AMD EPYC).", "r²SCAN+U+rVV10 single point with independent-particle optics, 2 runs (7 atoms, 384 k-points, spin-polarised): 26 s (1 k-point for the optics, 16 empty bands) and 3.1 min (28 empty bands) on 16 vCPUs (AMD EPYC).", "Together these used 63 vCPU-minutes."]}}